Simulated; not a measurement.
{"formula": "Cs4Au6S5", "space_group": "P31m", "property": "spin–orbit splittings at the band edges", "method": {"name": "r²SCAN with spin–orbit coupling", "program": "dft", "known_error": "In our tests on 11 semiconductors with no atom heavier than tellurium, r²SCAN's split-off energies were typically 5% under the measured ones (in Carrier and Wei, arXiv:cond-mat/0403409), while its gaps are usually too narrow, and its spin splittings have had only one test against measurement (Sakano et al., arXiv:1205.3005)."}, "notes": ["The bands, and so the gap, were made self-consistent with spin–orbit coupling, with no atom moved.", "Coordinates of k are in the reciprocal axes of the conventional cell.", "The remaining notes are on the crystal's structure and ground state.", "The gap in r²SCAN+rVV10 is typically 20 to 30% too narrow, by our tests.", "With spin–orbit coupling a gap in r²SCAN+rVV10 is usually too narrow, so it needn't be nearer the real one than the gap without."], "values": {"r²SCAN_gap_without_the_coupling_eV": 2.54, "r²SCAN_gap_with_the_coupling_eV": 2.43, "valence_top_at": "M", "conduction_bottom_at": "near k = (0.33, 0.33, 0.06)", "valence_spin_splitting_meV": 0, "valence_spin_splitting_coefficient_α_eV_Å": 0.07, "conduction_spin_splitting_meV": 1}, "structure": {"cell": {"a": 10.245, "c": 5.195}, "sites": [["Cs", "1a", 0, 0, 0], ["Cs", "3c", 0.3987, 0, 0.2852], ["Au", "6d", 0.1703, 0.7166, 0.7622], ["S", "2b", "1/3", "2/3", 0.9953], ["S", "3c", 0.7509, 0, 0.5215]], "relaxed_in": "r²SCAN+rVV10", "starting_structure": "a measured one from the Crystallography Open Database"}, "ground_state": {"method": "r²SCAN+rVV10", "program": "dft", "energy_above_hull_meV_per_atom": 0, "magnetic_order": "none"}, "notes_on_the_results": {"notes": ["Without the coupling, the valence edge at M has three levels within 237 meV. With it, the second pair of levels there lies 101 meV lower than the first, and the third 239 meV lower. The closest fit to one threefold level has a split-off energy of 43 meV. That doesn't count as a value, since unrelated levels can fit so small an energy by chance.", "Without the coupling, the conduction edge isn't a threefold level that lies clear of the other bands, so it gets no split-off energy.", "Spins at the valence edge: the band's two branches lie within 1 meV of each other. Near M they part by 2αk, with a linear coefficient α of 0.07 eV Å along [0 1 3], under 0.05 along [2 1 0], and next to nothing at right angles to both. The spins turn the opposite way to k as k goes round the point, in Dresselhaus's pattern. Their component along any one axis makes up at most 78% of their squared length, with each direction of k weighted by its splitting squared. The points that are equivalent to it, or nearly, have other axes, and over them all the share is 42%. Rashba's pattern makes up 8% of the spins' squared length, with the same weights.", "Spins at the conduction edge: the band's two branches lie 1.4 meV apart. The edge is a valley away from the k-points at which time reversal makes them meet, so it has no linear coefficient. Of such points the band comes nearest to the edge at M, 107 meV higher, near which its branches part by 2αk, with α of 0.14 eV Å roughly along [0 1 3], 0.09 along [2 1 0], and next to nothing at right angles to both."]}, "run_times": {"this_property": ["r²SCAN single point, 2 runs (15 atoms): 16 s (24 k-points) and 28 s (112 k-points) on 4 vCPUs (Intel Xeon).", "r²SCAN single point with band energies, 3 runs (15 atoms, 24 k-points): from 23 s (bands at 19 k-points) to 27 s (bands at 33 k-points) on 4 vCPUs, summing to 74 s.", "r²SCAN+SOC single point with band energies (15 atoms, 24 k-points, with a search for the band edges over many further k-points): 1.9 min on 16 vCPUs (AMD EPYC).", "Together these used 38 vCPU-minutes."]}}